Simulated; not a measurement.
{"title": "H₂(g) + CH₃* → H* + CH₄(g), at a surface In atom on InP(110)", "sort": "exchange with a surface group", "process": "epitaxy on InP from the vapour, or its doping, pretreatment or contamination", "equation": "H₂(g) + CH₃* → H* + CH₄(g)", "surface": "InP(110): unreconstructed, and the face of cleavage rather than the usual one of growth. It is clean but for the reacting site. The site is two bonded surface atoms (In and P), of which the first bears CH₃ and the second H. The step takes place at the first of those two atoms. In the equation, * marks a group on the surface.", "molecules": ["hydrogen"], "series": [{"series": "exchange with a surface group, as the face changes (reaction: H₂(g) + CH₃* → H* + CH₄(g); crystal: InP; cover of the other sites: none; other atom's group: H; at a surface In atom)", "what_changes": "the face", "here": "(110)"}, {"series": "exchange with a surface group, as the reaction changes (crystal: InP; face: (110); cover of the other sites: none; other atom's group: H; at a surface In atom)", "what_changes": "the reaction", "here": "H₂(g) + CH₃* → H* + CH₄(g)"}, {"series": "exchange with a surface group, as the crystal changes (reaction: H₂(g) + CH₃* → H* + CH₄(g); face: (110); cover of the other sites: none; other atom's group: H)", "what_changes": "the crystal", "here": "InP, at a surface In atom"}], "method": {"slab": "The slab has 5 atomic layers, and was built at the bulk's r²SCAN+rVV10 lattice constants. Its lowest layer is held, as is the underside's ending of H. The top's reconstruction and cover were chosen, and weren't tested against others. For this record DFT relaxed all but the 24 held atoms of the slab's 77 (In₃₀P₃₀CH₁₆), in a periodic cell of 12.49 by 11.77 Å at 90° (1.47 nm²) that is 25 Å high.", "dft": "Plane-wave PAW DFT in our DFT code, with a cutoff of 510 eV (around which the plane waves fade out), a 2×2 mesh of k-points shifted from Γ by 0.5 and 0.5 of a step, Gaussian smearing of 0.02 eV and a dipole correction. Each gas is one molecule in a box, at the same cutoff. Structures were converged on r²SCAN+rVV10's own forces, to 0.03 eV/Å unless a doubt says otherwise, by our optimiser, in which a learned potential only chooses the next point. Each energy is then a single point with a search for lower electronic states, magnetic ones included. The values in HSE06-D3(BJ), rev-vdW-DF2, RPBE and ωB97M-V are such single points on r²SCAN+rVV10's structures, and not those methods' own minima or saddles. RPBE has no dispersion term, so can put a state that dispersion binds, as it does a large adsorbed molecule, far too high.", "search": "Paths were searched with the potential PET-MAD (PET-MAD-S 1.6, learned from r²SCAN without spin), with D3(BJ) added. From 1 choice of reacting atoms it relaxed 112 poses with the bonds half made, tried to climb from 16 of them to saddles, and drove the bonds from 10 other starts, and found 20 paths, repeats included. One of the lowest paths was then tried in DFT. Each saddle has a negative curvature in DFT, and was followed down on both sides. A lower path, or another reaction altogether, may exist. Any barrier between the gas and the path's start wasn't searched for in DFT.", "zero_point_terms": "They are harmonic, from the vibrations of 11 atoms at and around the reacting bonds, with all the others held. Each is for r²SCAN+rVV10's own states, and needn't suit a method whose value is between others.", "warnings": "The optimiser's points go through the program's interface for dynamics, which can warn of a trajectory's energy whenever the search jumps to an unrelated structure. A real change of electronic state at a given structure shows against its single point, and is then listed as a doubt."}, "known_errors": ["This sort of step hasn't been checked against measurements. Where 17 of our saddles' energies from the gas were set against experiments, mostly for small molecules on silicon and metals, r²SCAN+rVV10 was off by 0.38 eV on average (70% of their mean size), and too low in 16. On the same structures the error was 0.30 eV (55%) in rev-vdW-DF2, 0.28 eV (51%) in RPBE.", "In 94 random steps of this kind, a second search with two to four times the tries found a path more than 0.1 eV lower, or one with no barrier, in 6, where barriers averaged 1.0 eV. Six slower ones hadn't ended, and neither search can find a mechanism that wasn't among its routes.", "On our structures, mostly of non-metals, VASP's single points repeated 133 of r²SCAN+rVV10's barriers to 0.008 eV on average (1% of their mean size), and 159 reaction energies to 0.012 eV (1%). A finer k-mesh moved such values by under 0.01 eV on average (under 1%), and by 0.17 eV at most.", "Energies are electronic ones, extrapolated to no smearing, with no zero-point, thermal or entropy terms and no spin–orbit coupling. They hold for this slab and coverage, and the slab's size wasn't varied for this case."], "reacting_bonds": {"site_and_mechanism": "the molecule's H atom bonds to the surface group's C atom, and the rest of the molecule stays on the surface", "bonds_to_form": ["H79–C74"], "bonds_to_break": ["H78–H79", "In8–C74"], "pairs_that_the_search_drew_together": ["H78–In8"]}, "outcome": "One saddle was found on the path.", "values": [{"quantity": "barrier", "definition": "The energy of the saddle less that of the path's start.", "eV": {"r²SCAN+rVV10": 1.21, "HSE06-D3(BJ)": 1.31, "rev-vdW-DF2": 1.24, "RPBE": 1.36, "ωB97M-V": 1.54}, "agreement": "The slab's 4 methods with dispersion span 0.33 eV, or 27% of r²SCAN+rVV10's value.", "zero_point_term_to_add_eV": {"r²SCAN+rVV10": 0.0}}, {"quantity": "saddle's energy from the gas", "definition": "The energy of the saddle less that of the reactants apart. It's negative where the saddle lies below the gas's level.", "eV": {"r²SCAN+rVV10": 1.11, "HSE06-D3(BJ)": 1.18, "rev-vdW-DF2": 1.16, "RPBE": 1.42, "ωB97M-V": 1.41}, "agreement": "The slab's 4 methods with dispersion agree on the sign, and span 0.30 eV, or 27% of r²SCAN+rVV10's value. RPBE, without dispersion, has the same sign as r²SCAN+rVV10.", "zero_point_term_to_add_eV": {"r²SCAN+rVV10": 0.06}}, {"quantity": "reverse barrier", "definition": "The energy of the saddle less that of the path's end.", "eV": {"r²SCAN+rVV10": 1.46, "HSE06-D3(BJ)": 1.53, "rev-vdW-DF2": 1.43, "RPBE": 1.54, "ωB97M-V": 1.76}, "agreement": "The slab's 4 methods with dispersion span 0.33 eV, or 23% of r²SCAN+rVV10's value.", "zero_point_term_to_add_eV": {"r²SCAN+rVV10": -0.11}}, {"quantity": "largest rise", "definition": "Each method's own largest rise from one state to a later one, between the reactants and the products, among the states that it calculated. In r²SCAN+rVV10 it's from the path's start to the saddle.", "eV": {"r²SCAN+rVV10": 1.21, "HSE06-D3(BJ)": 1.31, "rev-vdW-DF2": 1.24, "RPBE": 1.42, "ωB97M-V": 1.54}, "agreement": "The slab's 4 methods with dispersion span 0.33 eV, or 27% of r²SCAN+rVV10's value.", "zero_point_term_to_add_eV": {"r²SCAN+rVV10": 0.0}}, {"quantity": "adsorption energy", "definition": "The energy of the path's start less that of the reactants apart. It's negative where the gas binds, before it reacts. Only places near the reacting sites were searched.", "eV": {"r²SCAN+rVV10": -0.1, "HSE06-D3(BJ)": -0.13, "rev-vdW-DF2": -0.07, "RPBE": 0.06, "ωB97M-V": -0.13}, "agreement": "The slab's 4 methods with dispersion agree on the sign, and span 0.06 eV. RPBE, without dispersion, has the opposite sign to r²SCAN+rVV10.", "zero_point_term_to_add_eV": {"r²SCAN+rVV10": 0.06}}, {"quantity": "reaction energy", "definition": "The energy of the products apart less that of the reactants apart. It's negative where the step releases energy. The surface after was relaxed from this path's end, and may not be in its lowest form.", "eV": {"r²SCAN+rVV10": -0.1, "HSE06-D3(BJ)": -0.07, "rev-vdW-DF2": -0.08, "RPBE": -0.26, "ωB97M-V": -0.07}, "agreement": "The slab's 4 methods with dispersion agree on the sign, and span 0.03 eV. RPBE, without dispersion, has the same sign as r²SCAN+rVV10.", "zero_point_term_to_add_eV": {"r²SCAN+rVV10": 0.14}}, {"quantity": "reaction energy to the lowest product found", "definition": "The same equation's energy, to the lowest product of a separate search over sites and conformers, which a learned potential proposed and DFT relaxed. No path to that product was calculated. This case's series take this value. In it In8 is bonded to H78, P5, P20 and P4; H78 is bonded to In8.", "eV": {"r²SCAN+rVV10": -0.37, "HSE06-D3(BJ)": -0.37, "rev-vdW-DF2": -0.33, "RPBE": -0.51, "ωB97M-V": -0.39}, "agreement": "The slab's 4 methods with dispersion agree on the sign, and span 0.06 eV, or 16% of r²SCAN+rVV10's value. RPBE, without dispersion, has the same sign as r²SCAN+rVV10."}, {"quantity": "reaction energy before anything leaves", "definition": "The energy of the path's end less that of the reactants apart.", "eV": {"r²SCAN+rVV10": -0.35, "HSE06-D3(BJ)": -0.35, "rev-vdW-DF2": -0.26, "RPBE": -0.13, "ωB97M-V": -0.36}, "agreement": "The slab's 4 methods with dispersion agree on the sign, and span 0.10 eV, or 29% of r²SCAN+rVV10's value. RPBE, without dispersion, has the same sign as r²SCAN+rVV10.", "zero_point_term_to_add_eV": {"r²SCAN+rVV10": 0.17}}, {"quantity": "desorption energy of what leaves", "definition": "The energy of the products apart less that of the path's end. It includes the surface's relaxation afterwards, and no barrier to it was searched for.", "eV": {"r²SCAN+rVV10": 0.25, "HSE06-D3(BJ)": 0.28, "rev-vdW-DF2": 0.18, "RPBE": -0.13, "ωB97M-V": 0.29}, "agreement": "The slab's 4 methods with dispersion agree on the sign, and span 0.11 eV, or 44% of r²SCAN+rVV10's value. RPBE, without dispersion, has the opposite sign to r²SCAN+rVV10.", "zero_point_term_to_add_eV": {"r²SCAN+rVV10": -0.03}}], "rate_constants": {"about": "log₁₀ of rates in s⁻¹ over one saddle at one site, by harmonic transition-state theory. Each takes its method's energies, and r²SCAN+rVV10's quantum vibrations of the atoms that the zero-point terms cover, with those under 50 cm⁻¹ raised to that. The spread is that of the methods with dispersion. It isn't the whole error, since tunnelling, other paths, anharmonic motion and the other atoms' entropy are left out. None is given where a barrier is too low for the theory, or from a molecule that the method binds by under 3kT. They haven't been checked against measurements, and aren't rates of growth or etching.", "tables": [{"of": "From the gas over the saddle. It's for a free site and an ideal gas at 1 Torr, and holds while adsorbed molecules mostly desorb again. None is given where they would mostly fill the site.", "rates": [{"celsius": 400, "log10_per_second": {"r²SCAN+rVV10": -5.1, "HSE06-D3(BJ)": -5.6, "rev-vdW-DF2": -5.5, "RPBE": -7.4, "ωB97M-V": -7.3}, "spread_in_decades": 2.2}, {"celsius": 550, "log10_per_second": {"r²SCAN+rVV10": -3.6, "HSE06-D3(BJ)": -4.0, "rev-vdW-DF2": -3.9, "RPBE": -5.4, "ωB97M-V": -5.4}, "spread_in_decades": 1.8}, {"celsius": 700, "log10_per_second": {"r²SCAN+rVV10": -2.5, "HSE06-D3(BJ)": -2.9, "rev-vdW-DF2": -2.8, "RPBE": -4.1, "ωB97M-V": -4.0}, "spread_in_decades": 1.5}]}, {"of": "Backwards from the path's end over the saddle. The molecule can desorb instead, so this doesn't rank gases by how readily they react.", "rates": [{"celsius": 400, "log10_per_second": {"r²SCAN+rVV10": 1.0, "HSE06-D3(BJ)": 0.5, "rev-vdW-DF2": null, "RPBE": null, "ωB97M-V": -1.3}}, {"celsius": 550, "log10_per_second": {"r²SCAN+rVV10": 2.8, "HSE06-D3(BJ)": 2.4, "rev-vdW-DF2": null, "RPBE": null, "ωB97M-V": 0.9}}, {"celsius": 700, "log10_per_second": {"r²SCAN+rVV10": null, "HSE06-D3(BJ)": null, "rev-vdW-DF2": null, "RPBE": null, "ωB97M-V": 2.5}}]}]}, "states": {"about": "All of these are r²SCAN+rVV10's, unless a key names another method. An atom's number is its place in the cell, and a bonded neighbour is any atom within about 1.3 times the sum of the covalent radii, which at a saddle can be a mere contact. Energies count from the surface before the step, with any arriving gas far away. An imaginary wavenumber is from DFT's curvature along a direction that the optimiser's model gave, so its size is a lower limit. Stiff vibrations are the harmonic ones above 1300 cm⁻¹, of the atoms around the reacting bonds alone. A slab's gap and edges are those of the whole thin slab at its k-points, surface states and underside included, so they aren't the material's own. Those points omit Γ, so they can overstate even the slab's gap, and serve only to compare states. Where a molecule has no bound empty level, its LUMO is a state of its box. The dipole is the whole cell's, and is positive where its positive end is on top.", "in_order": [{"state": "the surface before the step", "is": "a minimum", "lengths_Å": {"In8–C74": 2.16}, "stiff_vibrations_per_cm": [1445, 1449, 2389, 3030, 3129, 3132], "bonded_neighbours_Å": {"In8": "C74 2.16, P5 2.55, P20 2.59, P4 2.68", "C74": "H75 1.09, H77 1.09, H76 1.09, In8 2.16"}, "bader_charges_e": {"In8": 1.05, "C74": -0.37}, "gap_eV": {"r²SCAN+rVV10": 2.01, "HSE06-D3(BJ)": 2.43}, "band_edges_from_the_vacuum_eV": {"r²SCAN+rVV10": {"highest_filled": -5.5, "lowest_empty": -3.49}, "HSE06-D3(BJ)": {"highest_filled": -5.73, "lowest_empty": -3.29}}, "dipole_e_Å": 0.06}, {"state": "the arriving gas", "is": "a molecule of H₂", "lengths_Å": {"H78–H79": 0.74}, "stiff_vibrations_per_cm": [4431], "bonded_neighbours_Å": {"H78": "H79 0.74", "H79": "H78 0.74"}, "bader_charges_e": {"H78": 0.0, "H79": 0.0}, "homo_lumo_gap_eV": {"r²SCAN+rVV10": 10.91, "HSE06-D3(BJ)": 11.48}}, {"state": "the path's start", "is": "a minimum", "energy_eV": -0.1, "lengths_Å": {"H79–C74": 3.81, "H78–H79": 0.75, "In8–C74": 2.17, "H78–In8": 4.57}, "stiff_vibrations_per_cm": [1444, 1450, 2387, 3028, 3125, 3131, 4311], "bonded_neighbours_Å": {"In8": "C74 2.17, P5 2.55, P20 2.59, P4 2.68", "C74": "H75 1.09, H76 1.09, H77 1.09, In8 2.17", "H78": "H79 0.75", "H79": "H78 0.75"}, "bader_charges_e": {"In8": 1.05, "C74": -0.37, "H78": 0.01, "H79": -0.01, "sum over the atoms from the gas": -0.01}, "gap_eV": {"r²SCAN+rVV10": 2.02, "HSE06-D3(BJ)": 2.45}, "dipole_e_Å": 0.11}, {"state": "the saddle", "is": "a saddle", "energy_eV": 1.11, "lengths_Å": {"H79–C74": 1.47, "H78–H79": 0.99, "In8–C74": 2.38, "H78–In8": 3.12}, "angles_deg": {"H78–H79–C74": 163, "In8–C74–H79": 74}, "imaginary_wavenumber_per_cm": 1089, "stiff_vibrations_per_cm": [1373, 1439, 1475, 1517, 2389, 2928, 3053, 3135], "bonded_neighbours_Å": {"In8": "C74 2.38, P5 2.48, P20 2.55, P4 2.66", "C74": "H76 1.09, H77 1.09, H75 1.10, In8 2.38", "H78": "H79 0.99, In9 1.98", "H79": "H78 0.99"}, "bader_charges_e": {"In8": 1.04, "C74": -0.41, "H78": -0.33, "H79": 0.22}, "gap_eV": {"r²SCAN+rVV10": 2.06, "HSE06-D3(BJ)": 2.48}, "dipole_e_Å": 0.18, "other_bonds_since_the_reactants": "In9–H78 formed"}, {"state": "the path's end", "is": "a minimum", "energy_eV": -0.35, "lengths_Å": {"H79–C74": 1.09, "H78–H79": 3.16, "In8–C74": 3.05, "H78–In8": 4.47}, "bonded_neighbours_Å": {"In8": "P5 2.44, P20 2.50, P4 2.58", "C74": "H76 1.09, H77 1.09, H79 1.09, H75 1.09", "H78": "In9 1.74", "H79": "C74 1.09"}, "bader_charges_e": {"In8": 0.93, "C74": -0.05, "H78": -0.35, "H79": 0.02}, "gap_eV": {"r²SCAN+rVV10": 2.05, "HSE06-D3(BJ)": 2.48}, "dipole_e_Å": 0.11, "other_bonds_since_the_reactants": "In9–H78 formed"}, {"state": "the surface after the step", "is": "a minimum", "lengths_Å": {"H78–In8": 4.53}, "stiff_vibrations_per_cm": [1745, 2404], "bonded_neighbours_Å": {"In8": "P5 2.44, P20 2.49, P4 2.58", "H78": "In9 1.73"}, "bader_charges_e": {"In8": 0.88, "H78": -0.35}, "gap_eV": {"r²SCAN+rVV10": 2.03, "HSE06-D3(BJ)": 2.45}, "band_edges_from_the_vacuum_eV": {"r²SCAN+rVV10": {"highest_filled": -5.62, "lowest_empty": -3.6}, "HSE06-D3(BJ)": {"highest_filled": -5.84, "lowest_empty": -3.38}}, "dipole_e_Å": -0.02, "other_bonds_since_the_reactants": "In9–H78 formed"}, {"state": "the leaving gas", "is": "a molecule of CH₄", "lengths_Å": {"H79–C74": 1.09}, "bonded_neighbours_Å": {"C74": "H77 1.09, H75 1.09, H79 1.09, H76 1.09", "H79": "C74 1.09"}, "bader_charges_e": {"C74": 0.02, "H79": -0.01}, "homo_lumo_gap_eV": {"r²SCAN+rVV10": 9.74, "HSE06-D3(BJ)": 10.18}}]}, "structures": {"about": "Positions in Å of the reacting groups and the atoms that hold them, with the vacuum along +z. The slab is periodic in its plane, so two bonded atoms may be printed a cell apart. The minima and saddles are r²SCAN+rVV10's.", "the path's start": "P4 2.13 4.45 15.61; P5 6.25 4.11 16.01; In8 4.39 5.86 15.92; In9 8.29 5.37 15.38; P20 4.18 7.21 13.73; C74 4.13 7.05 17.71; H75 3.18 7.58 17.67; H76 4.15 6.39 18.58; H77 4.94 7.77 17.78; H78 8.43 7.48 17.29; H79 7.95 7.02 17.62", "the saddle": "P4 2.13 4.52 15.65; P5 6.26 3.88 15.93; In8 4.54 5.65 15.66; In9 8.16 5.52 15.63; P20 4.20 7.24 13.70; C74 4.89 6.99 17.59; H75 3.79 7.03 17.50; H76 5.12 6.42 18.50; H77 5.18 8.03 17.70; H78 7.20 6.74 16.87; H79 6.22 6.78 17.00", "the path's end": "P4 2.07 4.46 15.57; P5 6.30 4.07 16.02; In8 4.43 5.50 15.37; In9 8.31 5.71 15.90; P20 4.19 7.30 13.65; C74 4.30 7.17 17.93; H75 3.43 7.24 17.26; H76 4.43 6.16 18.30; H77 4.11 7.84 18.76; H78 8.28 6.83 17.23; H79 5.20 7.51 17.42"}, "run_times": ["relaxations with the learned potential PET-MAD and D3(BJ) (77 atoms): 29 s on 8 vCPUs (AMD EPYC).", "search for the step's paths with the learned potential PET-MAD and D3(BJ), 2 runs (79 atoms): 1,102 to 1,186 s each on 16 vCPUs (AMD EPYC, Intel Xeon).", "r²SCAN+rVV10 relaxation in our DFT code, with the learned potential PET-MAD choosing the steps, 6 runs (74 to 79 atoms): 44 to 123 s each on 16 vCPUs (AMD EPYC, Intel Xeon).", "r²SCAN+rVV10 single point in our DFT code, with a search for lower electronic states, 9 runs (74 to 79 atoms): 73 to 252 s each on 16 vCPUs (AMD EPYC, Intel Xeon, Intel Xeon 6975P-C).", "r²SCAN+rVV10 relaxation of a molecule in our DFT code, with the learned potential PET-MAD choosing the steps, 2 runs (2 to 5 atoms): 15 to 31 s each on 8 vCPUs (AMD EPYC, Intel Xeon).", "r²SCAN+rVV10 single point of a molecule in our DFT code, with a search for lower electronic states, 2 runs (2 to 5 atoms): 18 to 33 s each on 8 vCPUs (AMD EPYC, AMD EPYC 9755).", "r²SCAN+rVV10 search for saddles and their ends in our DFT code, with the learned potential PET-MAD choosing the steps (79 atoms): 434 s on 16 vCPUs (AMD EPYC).", "rev-vdW-DF2 single point of a molecule in our DFT code, with a search for lower electronic states, 2 runs (2 to 5 atoms): 9 to 13 s each on 8 vCPUs (AMD EPYC).", "RPBE single point of a molecule in our DFT code, with a search for lower electronic states, 2 runs (2 to 5 atoms): 6 to 9 s each on 8 vCPUs (AMD EPYC, Intel Xeon).", "HSE06-D3(BJ) single point of a molecule in our DFT code, with a search for lower electronic states, 2 runs (2 to 5 atoms): 9 to 15 s each on 8 vCPUs (AMD EPYC, Intel Xeon).", "ωB97M-V single point of a molecule in our DFT code, with a search for lower electronic states, 2 runs (2 to 5 atoms): 22 to 53 s each on 8 vCPUs (AMD EPYC, Intel Xeon).", "rev-vdW-DF2 single point in our DFT code, with a search for lower electronic states, 2 runs (74 to 77 atoms): 139 to 152 s each on 16 vCPUs (Intel Xeon).", "RPBE single point in our DFT code, with a search for lower electronic states, 2 runs (74 to 77 atoms): 66 to 114 s each on 16 vCPUs (AMD EPYC).", "HSE06-D3(BJ) single point in our DFT code, with a search for lower electronic states, 2 runs (74 to 77 atoms): 21 to 26 s each on one H100.", "ωB97M-V single point in our DFT code, with a search for lower electronic states, 2 runs (74 to 77 atoms): 56 to 62 s each on one H100.", "rev-vdW-DF2 single points on 4 structures in our DFT code, with a search for lower electronic states (79 atoms): 336 s on 16 vCPUs (AMD EPYC).", "RPBE single points on 4 structures in our DFT code, with a search for lower electronic states (79 atoms): 230 s on 16 vCPUs (AMD EPYC).", "HSE06-D3(BJ) single points on 4 structures in our DFT code, with a search for lower electronic states (79 atoms): 93 s on one H100.", "ωB97M-V single points on 4 structures in our DFT code, with a search for lower electronic states (79 atoms): 221 s on one H100.", "r²SCAN+rVV10 force constants by finite differences in our DFT code, 5 runs (74 to 79 atoms): 660 to 1,433 s each on 16 vCPUs (AMD EPYC, AMD EPYC 9755, Intel Xeon).", "r²SCAN+rVV10 force constants by finite differences in our DFT code, 2 runs (2 to 5 atoms): 22 to 67 s each on 8 vCPUs (AMD EPYC).", "search for the lowest product with the learned potential PET-MAD and D3(BJ), 2 runs (79 atoms): 73 to 79 s each on 16 vCPUs (Intel Xeon)."]}